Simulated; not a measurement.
{"material": "amorphous InPrO₃ on GaN", "family": "amorphous insulators on GaN and silicon carbide", "design": {"channel": "GaN", "host": "In", "guest": "Pr", "share": 0.5, "nitrogen": 0}, "what": "one periodic stack of amorphous InPrO₃ and GaN(0001), with two interfaces", "formula": "Ga120In22Pr22H18N120O75", "method": "Quenched from the melt with the learned potential PET-MAD, and partly relaxed in r²SCAN (our DFT code) with the channel's inner planes held. The barriers use this stack's line-up, HSE06 edges for the channel, and dielectric-dependent PBE0 edges for the vibrating glass. The channel is two mirrored halves, whose backs are capped with hydrogen and face each other across a gap.", "check_against_measurements": {"summary": "Barriers for holes were compared with 18 photoemission values from three groups, mostly of simple oxides on GaN. A change of insulator within one group's values was 0.63 eV off, against 1.03 eV for predicting no change, but among the metal oxides alone it was hardly better than predicting no change. Barriers for electrons failed the same check (1.6 eV off, no better than no change), and oxynitrides, the interface's own dipole and the other properties are unchecked.", "properties": {"barrier for holes": {"bar": "missed, with an error in a change of 0.63 eV, where 0.5 was allowed and predicting no change gives 1.03", "least_change_taken_as_resolved": "0.65 eV"}}, "failed": {"barrier for electrons": "an error in a change of 1.63 eV, against a bar of 0.50 and 1.60 for predicting no change"}}, "known_limit": "Against 12 measured cases on GaN and SiC, ten of this method's conduction edges were within about 0.8 eV, as often high as low. MgO's was about 3 eV too low, and that of an oxide of Al and Ti 1.5 eV too high. So a change in the barrier for electrons between insulators was no better than predicting none. Where our DFT code holds a lanthanide's 4f shell in the core, it uses pslibrary's PAW files with an added f projector. That projector was set by agreement with VASP, so a repeat in VASP isn't wholly independent.", "caveats": ["The learned potential treated Pr as La. DFT has Pr with its 4f shell in the core, so the edges leave out any 4f levels.", "By our own rule, a cell is partly crystallised if its cations' strongest Bragg peak is over half a perfect crystal's. Glassy ones have 0.15 to 0.4 of it, and some lie between.", "The hybrid's gaps of these glasses can miss those of real films by about 2 eV either way. Silica's is 9.9 eV against a measured 8.9 (Afanas'ev and Stesmans, 2000), and MgO's barriers on GaN are 2.3 eV for holes and 0.1 for electrons, against a measured 1.2 and 2.8 (Supardan and colleagues, 2019)."], "quench_ps": 13.8, "partly_crystallised": false, "strongest_bragg_peak_of_the_cations": 0.387, "barriers_ev": {"electrons": -0.378, "holes": 1.054}, "r2scan_gap_at_one_k_point_ev": 1.783, "largest_force_left_ev_angstrom": 0.101, "structure_from_learned_potential": {"lattice_angstrom": [[9.567, 5.524, 0.0], [-9.567, 5.524, 0.0], [0.0, 0.0, 48.988]], "sites_fractional": [["Ga", 0.0138, 0.4986, 0.5711], ["Ga", 0.1631, 0.8343, 0.5716], ["Ga", 0.9983, 0.0031, 0.5734], ["Ga", 0.1662, 0.3465, 0.5706], ["Ga", 0.319, 0.649, 0.5702], ["Ga", 0.3308, 0.1692, 0.5743], ["Ga", 0.5006, 0.4993, 0.5724], ["Ga", 0.6643, 0.8309, 0.573], ["Ga", 0.4911, 0.9921, 0.5721], ["Ga", 0.6666, 0.3286, 0.5736], ["Ga", 0.8301, 0.6633, 0.5723], ["Ga", 0.8256, 0.1608, 0.5728], ["N", 0.1659, 0.6704, 0.558], ["N", 0.3287, 0.0024, 0.5597], ["N", 0.1646, 0.1732, 0.561], ["N", 0.3386, 0.4974, 0.5571], ["N", 0.4908, 0.8225, 0.5604], ["N", 0.5016, 0.3325, 0.5603], ["N", 0.6653, 0.6647, 0.5592], ["N", 0.8307, 0.9982, 0.5596], ["N", 0.6601, 0.1601, 0.5596], ["N", 0.839, 0.4967, 0.5615], ["N", 0.9959, 0.8346, 0.5597], ["N", 0.9909, 0.3248, 0.5585], ["Ga", 0.1666, 0.6677, 0.5186], ["Ga", 0.333, 0.001, 0.5199], ["Ga", 0.1666, 0.1672, 0.5203], ["Ga", 0.3348, 0.4997, 0.5182], ["Ga", 0.4994, 0.8321, 0.52], ["Ga", 0.5, 0.3329, 0.5203], ["Ga", 0.6662, 0.6665, 0.5197], ["Ga", 0.8334, 0.9999, 0.5199], ["Ga", 0.666, 0.1661, 0.5199], ["Ga", 0.8338, 0.4993, 0.5203], ["Ga", 0.9992, 0.8337, 0.5199], ["Ga", 0.9983, 0.3316, 0.5189], ["N", 0.0, 0.5, 0.5067], ["N", 0.1667, 0.8333, 0.5067], ["N", 0.0, 0.0, 0.5067], ["N", 0.1667, 0.3333, 0.5067], ["N", 0.3333, 0.6667, 0.5067], ["N", 0.3333, 0.1667, 0.5067], ["N", 0.5, 0.5, 0.5067], ["N", 0.6667, 0.8333, 0.5067], ["N", 0.5, 0.0, 0.5067], ["N", 0.6667, 0.3333, 0.5067], ["N", 0.8333, 0.6667, 0.5067], ["N", 0.8333, 0.1667, 0.5067], ["Ga", 0.0, 0.5, 0.4667], ["Ga", 0.1667, 0.8333, 0.4667], ["Ga", 0.0, 0.0, 0.4667], ["Ga", 0.1667, 0.3333, 0.4667], ["Ga", 0.3333, 0.6667, 0.4667], ["Ga", 0.3333, 0.1667, 0.4667], ["Ga", 0.5, 0.5, 0.4667], ["Ga", 0.6667, 0.8333, 0.4667], ["Ga", 0.5, 0.0, 0.4667], ["Ga", 0.6667, 0.3333, 0.4667], ["Ga", 0.8333, 0.6667, 0.4667], ["Ga", 0.8333, 0.1667, 0.4667], ["N", 0.1667, 0.6667, 0.4536], ["N", 0.3333, 1.0, 0.4536], ["N", 0.1667, 0.1667, 0.4536], ["N", 0.3333, 0.5, 0.4536], ["N", 0.5, 0.8333, 0.4536], ["N", 0.5, 0.3333, 0.4536], ["N", 0.6667, 0.6667, 0.4536], ["N", 0.8333, 1.0, 0.4536], ["N", 0.6667, 0.1667, 0.4536], ["N", 0.8333, 0.5, 0.4536], ["N", 0.0, 0.8333, 0.4536], ["N", 1.0, 0.3333, 0.4536], ["Ga", 0.1667, 0.6667, 0.4137], ["Ga", 0.3333, 1.0, 0.4137], ["Ga", 0.1667, 0.1667, 0.4137], ["Ga", 0.3333, 0.5, 0.4137], ["Ga", 0.5, 0.8333, 0.4137], ["Ga", 0.5, 0.3333, 0.4137], ["Ga", 0.6667, 0.6667, 0.4137], ["Ga", 0.8333, 1.0, 0.4137], ["Ga", 0.6667, 0.1667, 0.4137], ["Ga", 0.8333, 0.5, 0.4137], ["Ga", 0.0, 0.8333, 0.4137], ["Ga", 1.0, 0.3333, 0.4137], ["N", 0.0, 0.5, 0.4006], ["N", 0.1667, 0.8333, 0.4006], ["N", 0.0, 0.0, 0.4006], ["N", 0.1667, 0.3333, 0.4006], ["N", 0.3333, 0.6667, 0.4006], ["N", 0.3333, 0.1667, 0.4006], ["N", 0.5, 0.5, 0.4006], ["N", 0.6667, 0.8333, 0.4006], ["N", 0.5, 0.0, 0.4006], ["N", 0.6667, 0.3333, 0.4006], ["N", 0.8333, 0.6667, 0.4006], ["N", 0.8333, 0.1667, 0.4006], ["Ga", 0.0, 0.5, 0.3607], ["Ga", 0.1667, 0.8333, 0.3607], ["Ga", 0.0, 0.0, 0.3607], ["Ga", 0.1667, 0.3333, 0.3607], ["Ga", 0.3333, 0.6667, 0.3607], ["Ga", 0.3333, 0.1667, 0.3607], ["Ga", 0.5, 0.5, 0.3607], ["Ga", 0.6667, 0.8333, 0.3607], ["Ga", 0.5, 0.0, 0.3607], ["Ga", 0.6667, 0.3333, 0.3607], ["Ga", 0.8333, 0.6667, 0.3607], ["Ga", 0.8333, 0.1667, 0.3607], ["N", 0.1667, 0.6667, 0.3476], ["N", 0.3333, 1.0, 0.3476], ["N", 0.1667, 0.1667, 0.3476], ["N", 0.3333, 0.5, 0.3476], ["N", 0.5, 0.8333, 0.3476], ["N", 0.5, 0.3333, 0.3476], ["N", 0.6667, 0.6667, 0.3476], ["N", 0.8333, 1.0, 0.3476], ["N", 0.6667, 0.1667, 0.3476], ["N", 0.8333, 0.5, 0.3476], ["N", 0.0, 0.8333, 0.3476], ["N", 1.0, 0.3333, 0.3476], ["H", 0.3333, 1.0, 0.3268], ["H", 0.1667, 0.1667, 0.3268], ["H", 0.3333, 0.5, 0.3268], ["H", 0.5, 0.8333, 0.3268], ["H", 0.6667, 0.6667, 0.3268], ["H", 0.6667, 0.1667, 0.3268], ["H", 0.8333, 0.5, 0.3268], ["H", 0.0, 0.8333, 0.3268], ["H", 1.0, 0.3333, 0.3268], ["Ga", 0.0029, 0.5065, 0.9995], ["Ga", 0.1677, 0.8385, 0.9986], ["Ga", 0.9998, 0.0057, 0.9985], ["Ga", 0.1618, 0.3392, 1.0], ["Ga", 0.3337, 0.6698, 0.0073], ["Ga", 0.3329, 0.1654, 0.0015], ["Ga", 0.4899, 0.4923, 0.9997], ["Ga", 0.6615, 0.8225, 0.999], ["Ga", 0.503, 0.0049, 0.9973], ["Ga", 0.6694, 0.342, 0.9992], ["Ga", 0.8331, 0.6669, 0.0], ["Ga", 0.8321, 0.1749, 1.0], ["N", 0.1679, 0.6728, 0.0134], ["N", 0.3352, 0.9981, 0.0129], ["N", 0.1658, 0.1719, 0.0125], ["N", 0.3293, 0.5013, 0.0142], ["N", 0.5018, 0.8378, 0.0124], ["N", 0.4985, 0.3326, 0.0138], ["N", 0.6615, 0.659, 0.0132], ["N", 0.8284, 0.0, 0.0112], ["N", 0.6643, 0.1709, 0.0127], ["N", 0.8371, 0.5038, 0.0132], ["N", 0.0002, 0.8382, 0.0123], ["N", 0.9976, 0.3383, 0.0137], ["Ga", 0.1647, 0.6673, 0.0537], ["Ga", 0.334, 0.9993, 0.0526], ["Ga", 0.1663, 0.167, 0.0526], ["Ga", 0.3332, 0.4983, 0.054], ["Ga", 0.5027, 0.8366, 0.0533], ["Ga", 0.5005, 0.3333, 0.053], ["Ga", 0.666, 0.6653, 0.0527], ["Ga", 0.8331, 0.0002, 0.052], ["Ga", 0.6661, 0.1676, 0.0524], ["Ga", 0.8333, 0.5, 0.0528], ["Ga", 0.0001, 0.8342, 0.0524], ["Ga", 0.9996, 0.3339, 0.0531], ["N", 0.0, 0.5, 0.0661], ["N", 0.1667, 0.8333, 0.0661], ["N", 0.0, 0.0, 0.0661], ["N", 0.1667, 0.3333, 0.0661], ["N", 0.3333, 0.6667, 0.0661], ["N", 0.3333, 0.1667, 0.0661], ["N", 0.5, 0.5, 0.0661], ["N", 0.6667, 0.8333, 0.0661], ["N", 0.5, 0.0, 0.0661], ["N", 0.6667, 0.3333, 0.0661], ["N", 0.8333, 0.6667, 0.0661], ["N", 0.8333, 0.1667, 0.0661], ["Ga", 0.0, 0.5, 0.106], ["Ga", 0.1667, 0.8333, 0.106], ["Ga", 0.0, 0.0, 0.106], ["Ga", 0.1667, 0.3333, 0.106], ["Ga", 0.3333, 0.6667, 0.106], ["Ga", 0.3333, 0.1667, 0.106], ["Ga", 0.5, 0.5, 0.106], ["Ga", 0.6667, 0.8333, 0.106], ["Ga", 0.5, 0.0, 0.106], ["Ga", 0.6667, 0.3333, 0.106], ["Ga", 0.8333, 0.6667, 0.106], ["Ga", 0.8333, 0.1667, 0.106], ["N", 0.1667, 0.6667, 0.1191], ["N", 0.3333, 1.0, 0.1191], ["N", 0.1667, 0.1667, 0.1191], ["N", 0.3333, 0.5, 0.1191], ["N", 0.5, 0.8333, 0.1191], ["N", 0.5, 0.3333, 0.1191], ["N", 0.6667, 0.6667, 0.1191], ["N", 0.8333, 1.0, 0.1191], ["N", 0.6667, 0.1667, 0.1191], ["N", 0.8333, 0.5, 0.1191], ["N", 0.0, 0.8333, 0.1191], ["N", 1.0, 0.3333, 0.1191], ["Ga", 0.1667, 0.6667, 0.1591], ["Ga", 0.3333, 1.0, 0.1591], ["Ga", 0.1667, 0.1667, 0.1591], ["Ga", 0.3333, 0.5, 0.1591], ["Ga", 0.5, 0.8333, 0.1591], ["Ga", 0.5, 0.3333, 0.1591], ["Ga", 0.6667, 0.6667, 0.1591], ["Ga", 0.8333, 1.0, 0.1591], ["Ga", 0.6667, 0.1667, 0.1591], ["Ga", 0.8333, 0.5, 0.1591], ["Ga", 0.0, 0.8333, 0.1591], ["Ga", 1.0, 0.3333, 0.1591], ["N", 0.0, 0.5, 0.1721], ["N", 0.1667, 0.8333, 0.1721], ["N", 0.0, 0.0, 0.1721], ["N", 0.1667, 0.3333, 0.1721], ["N", 0.3333, 0.6667, 0.1721], ["N", 0.3333, 0.1667, 0.1721], ["N", 0.5, 0.5, 0.1721], ["N", 0.6667, 0.8333, 0.1721], ["N", 0.5, 0.0, 0.1721], ["N", 0.6667, 0.3333, 0.1721], ["N", 0.8333, 0.6667, 0.1721], ["N", 0.8333, 0.1667, 0.1721], ["Ga", 0.0, 0.5, 0.2121], ["Ga", 0.1667, 0.8333, 0.2121], ["Ga", 0.0, 0.0, 0.2121], ["Ga", 0.1667, 0.3333, 0.2121], ["Ga", 0.3333, 0.6667, 0.2121], ["Ga", 0.3333, 0.1667, 0.2121], ["Ga", 0.5, 0.5, 0.2121], ["Ga", 0.6667, 0.8333, 0.2121], ["Ga", 0.5, 0.0, 0.2121], ["Ga", 0.6667, 0.3333, 0.2121], ["Ga", 0.8333, 0.6667, 0.2121], ["Ga", 0.8333, 0.1667, 0.2121], ["N", 0.1667, 0.6667, 0.2251], ["N", 0.3333, 1.0, 0.2251], ["N", 0.1667, 0.1667, 0.2251], ["N", 0.3333, 0.5, 0.2251], ["N", 0.5, 0.8333, 0.2251], ["N", 0.5, 0.3333, 0.2251], ["N", 0.6667, 0.6667, 0.2251], ["N", 0.8333, 1.0, 0.2251], ["N", 0.6667, 0.1667, 0.2251], ["N", 0.8333, 0.5, 0.2251], ["N", 0.0, 0.8333, 0.2251], ["N", 1.0, 0.3333, 0.2251], ["H", 0.3333, 1.0, 0.246], ["H", 0.1667, 0.1667, 0.246], ["H", 0.3333, 0.5, 0.246], ["H", 0.5, 0.8333, 0.246], ["H", 0.6667, 0.6667, 0.246], ["H", 0.6667, 0.1667, 0.246], ["H", 0.8333, 0.5, 0.246], ["H", 0.0, 0.8333, 0.246], ["H", 1.0, 0.3333, 0.246], ["O", 0.6759, 0.9864, 0.8929], ["In", 0.3823, 0.8309, 0.7463], ["Pr", 0.2555, 0.0984, 0.7588], ["O", 0.0053, 0.0053, 0.6117], ["O", 0.7381, 0.0037, 0.7914], ["O", 0.9742, 0.8699, 0.7512], ["O", 0.8529, 0.0063, 0.7108], ["O", 0.3528, 0.3492, 0.6623], ["O", 0.8312, 0.6647, 0.9626], ["O", 0.2455, 0.8844, 0.7662], ["O", 0.7851, 0.2682, 0.7007], ["Pr", 0.2693, 0.8075, 0.8158], ["O", 0.3377, 0.7051, 0.9121], ["Pr", 0.2562, 0.3534, 0.8118], ["O", 0.0121, 0.1841, 0.6587], ["O", 0.1656, 0.1044, 0.8906], ["O", 0.4182, 0.7765, 0.7842], ["O", 0.0047, 0.2694, 0.7409], ["O", 0.0944, 0.1035, 0.7903], ["Pr", 0.6248, 0.5686, 0.9376], ["In", 0.9779, 0.8122, 0.6284], ["O", 0.9465, 0.7853, 0.8612], ["O", 0.0081, 0.0186, 0.9603], ["O", 0.3199, 0.1835, 0.6116], ["In", 0.5352, 0.0013, 0.8691], ["Pr", 0.7849, 0.4786, 0.6926], ["O", 0.1457, 0.8098, 0.6084], ["Pr", 0.7567, 0.8405, 0.8757], ["O", 0.4391, 0.5708, 0.8193], ["Pr", 0.6417, 0.5489, 0.8365], ["O", 0.3246, 0.1399, 0.9644], ["O", 0.0378, 0.5326, 0.9626], ["O", 0.4771, 0.308, 0.9163], ["Pr", 0.4559, 0.1113, 0.7028], ["O", 0.4869, 0.6569, 0.6618], ["O", 0.6798, 0.843, 0.6099], ["In", 0.6463, 0.6711, 0.6334], ["Pr", 0.3373, 0.6037, 0.8742], ["O", 0.2081, 0.9629, 0.8345], ["O", 0.6518, 0.3095, 0.6112], ["O", 0.2319, 0.0711, 0.7111], ["O", 0.8142, 0.4777, 0.8524], ["O", 0.2007, 0.6232, 0.7399], ["O", 0.0259, 0.6735, 0.8024], ["In", 0.1748, 0.641, 0.6965], ["O", 0.9914, 0.2052, 0.9133], ["O", 0.9133, 0.055, 0.8469], ["O", 0.6742, 0.4902, 0.7936], ["O", 0.4707, 0.1402, 0.6564], ["Pr", 0.0047, 0.6695, 0.7558], ["O", 0.6652, 0.3686, 0.9622], ["In", 0.5012, 0.3372, 0.6324], ["O", 0.4479, 0.3031, 0.8265], ["Pr", 0.7408, 0.9884, 0.9391], ["Pr", 0.2194, 0.2286, 0.9388], ["O", 0.4739, 0.9722, 0.6091], ["O", 0.1393, 0.6323, 0.8505], ["O", 0.7216, 0.6613, 0.7076], ["Pr", 0.7448, 0.2404, 0.7496], ["O", 0.0237, 0.3334, 0.8273], ["O", 0.0739, 0.7728, 0.9084], ["In", 0.9496, 0.2262, 0.6969], ["Pr", 0.955, 0.8583, 0.7007], ["In", 0.5709, 0.7962, 0.8097], ["O", 0.3802, 0.0305, 0.8836], ["Pr", 0.9868, 0.8943, 0.8179], ["O", 0.4656, 0.821, 0.845], ["O", 0.8322, 0.1965, 0.9626], ["O", 0.0382, 0.5002, 0.9065], ["O", 0.7951, 0.4649, 0.7412], ["O", 0.8306, 0.838, 0.6563], ["O", 0.544, 0.3519, 0.7095], ["O", 0.6457, 0.5036, 0.6571], ["O", 0.0055, 0.6705, 0.7049], ["O", 0.669, 0.0106, 0.6597], ["In", 0.5117, 0.1872, 0.9456], ["O", 0.6264, 0.1382, 0.8354], ["In", 0.5078, 0.5081, 0.6888], ["Pr", 0.2442, 0.4748, 0.6447], ["O", 0.5654, 0.6057, 0.8794], ["In", 0.5986, 0.2729, 0.8059], ["In", 0.8211, 0.1553, 0.8225], ["O", 0.5275, 0.0184, 0.9592], ["In", 0.9745, 0.6035, 0.8794], ["O", 0.808, 0.316, 0.7962], ["In", 0.8366, 0.0147, 0.6351], ["In", 0.0508, 0.2035, 0.8744], ["Pr", 0.6077, 0.8517, 0.6952], ["In", 0.9843, 0.8361, 0.9424], ["O", 0.5176, 0.2163, 0.7648], ["O", 0.4378, 0.5743, 0.7224], ["O", 0.8226, 0.827, 0.9171], ["Pr", 0.3978, 0.2484, 0.8737], ["O", 0.8093, 0.654, 0.6097], ["Pr", 0.3098, 0.8663, 0.6437], ["O", 0.5704, 0.9961, 0.731], ["O", 0.3149, 0.3538, 0.7627], ["O", 0.1458, 0.4307, 0.694], ["Pr", 0.9056, 0.0366, 0.7591], ["In", 0.1581, 0.9221, 0.8771], ["In", 0.9587, 0.4835, 0.8237], ["O", 0.8208, 0.1649, 0.6105], ["O", 0.2512, 0.3542, 0.8625], ["In", 0.2265, 0.4407, 0.7359], ["O", 0.1462, 0.3489, 0.9628], ["O", 0.1812, 0.6328, 0.6539], ["Pr", 0.577, 0.4772, 0.7517], ["O", 0.1585, 0.8306, 0.9609], ["O", 0.1743, 0.495, 0.5965], ["O", 0.3611, 0.8404, 0.6965], ["O", 0.6382, 0.786, 0.9624], ["O", 0.119, 0.894, 0.6609], ["In", 0.1757, 0.6875, 0.9346], ["Pr", 0.1871, 0.1253, 0.6526], ["In", 0.6356, 0.1336, 0.6313], ["O", 0.4414, 0.4579, 0.9635], ["O", 0.4798, 0.5006, 0.61], ["O", 0.7409, 0.7806, 0.8225], ["In", 0.9857, 0.3561, 0.9392]]}, "structure_after_r2scan": {"lattice_angstrom": [[9.567, 5.524, 0.0], [-9.567, 5.524, 0.0], [0.0, 0.0, 48.988]], "sites_fractional": [["Ga", 0.0036, 0.4993, 0.5684], ["Ga", 0.1667, 0.8344, 0.5722], ["Ga", 0.002, 0.0042, 0.5737], ["Ga", 0.1731, 0.3504, 0.5721], ["Ga", 0.3217, 0.6457, 0.5718], ["Ga", 0.3331, 0.1705, 0.5744], ["Ga", 0.5029, 0.5005, 0.5731], ["Ga", 0.667, 0.8326, 0.5739], ["Ga", 0.4941, 0.9922, 0.5726], ["Ga", 0.6658, 0.3273, 0.5734], ["Ga", 0.8321, 0.6664, 0.5725], ["Ga", 0.8304, 0.1629, 0.5732], ["N", 0.1672, 0.667, 0.5589], ["N", 0.3317, 0.0029, 0.56], ["N", 0.1671, 0.1747, 0.5612], ["N", 0.3427, 0.498, 0.5567], ["N", 0.4925, 0.822, 0.5609], ["N", 0.5029, 0.3333, 0.5603], ["N", 0.6674, 0.6668, 0.5596], ["N", 0.8338, 0.9995, 0.5599], ["N", 0.6636, 0.1608, 0.5597], ["N", 0.8341, 0.4976, 0.5605], ["N", 0.9997, 0.8354, 0.5599], ["N", 0.9969, 0.3301, 0.5593], ["Ga", 0.1679, 0.668, 0.5189], ["Ga", 0.3336, 0.0013, 0.5201], ["Ga", 0.167, 0.1679, 0.5206], ["Ga", 0.3352, 0.4998, 0.5183], ["Ga", 0.4995, 0.8316, 0.5205], ["Ga", 0.5001, 0.3336, 0.5204], ["Ga", 0.666, 0.6666, 0.5201], ["Ga", 0.8335, 0.9997, 0.5202], ["Ga", 0.6662, 0.1659, 0.52], ["Ga", 0.8322, 0.4996, 0.5197], ["Ga", 0.9996, 0.834, 0.52], ["Ga", 0.9993, 0.3314, 0.5192], ["N", 0.0, 0.5, 0.5067], ["N", 0.1667, 0.8333, 0.5067], ["N", 0.0, 0.0, 0.5067], ["N", 0.1667, 0.3333, 0.5067], ["N", 0.3333, 0.6667, 0.5067], ["N", 0.3333, 0.1667, 0.5067], ["N", 0.5, 0.5, 0.5067], ["N", 0.6667, 0.8333, 0.5067], ["N", 0.5, 0.0, 0.5067], ["N", 0.6667, 0.3333, 0.5067], ["N", 0.8333, 0.6667, 0.5067], ["N", 0.8333, 0.1667, 0.5067], ["Ga", 0.0, 0.5, 0.4667], ["Ga", 0.1667, 0.8333, 0.4667], ["Ga", 0.0, 0.0, 0.4667], ["Ga", 0.1667, 0.3333, 0.4667], ["Ga", 0.3333, 0.6667, 0.4667], ["Ga", 0.3333, 0.1667, 0.4667], ["Ga", 0.5, 0.5, 0.4667], ["Ga", 0.6667, 0.8333, 0.4667], ["Ga", 0.5, 0.0, 0.4667], ["Ga", 0.6667, 0.3333, 0.4667], ["Ga", 0.8333, 0.6667, 0.4667], ["Ga", 0.8333, 0.1667, 0.4667], ["N", 0.1667, 0.6667, 0.4536], ["N", 0.3333, 1.0, 0.4536], ["N", 0.1667, 0.1667, 0.4536], ["N", 0.3333, 0.5, 0.4536], ["N", 0.5, 0.8333, 0.4536], ["N", 0.5, 0.3333, 0.4536], ["N", 0.6667, 0.6667, 0.4536], ["N", 0.8333, 1.0, 0.4536], ["N", 0.6667, 0.1667, 0.4536], ["N", 0.8333, 0.5, 0.4536], ["N", 0.0, 0.8333, 0.4536], ["N", 1.0, 0.3333, 0.4536], ["Ga", 0.1667, 0.6667, 0.4137], ["Ga", 0.3333, 1.0, 0.4137], ["Ga", 0.1667, 0.1667, 0.4137], ["Ga", 0.3333, 0.5, 0.4137], ["Ga", 0.5, 0.8333, 0.4137], ["Ga", 0.5, 0.3333, 0.4137], ["Ga", 0.6667, 0.6667, 0.4137], ["Ga", 0.8333, 1.0, 0.4137], ["Ga", 0.6667, 0.1667, 0.4137], ["Ga", 0.8333, 0.5, 0.4137], ["Ga", 0.0, 0.8333, 0.4137], ["Ga", 1.0, 0.3333, 0.4137], ["N", 0.0, 0.5, 0.4006], ["N", 0.1667, 0.8333, 0.4006], ["N", 0.0, 0.0, 0.4006], ["N", 0.1667, 0.3333, 0.4006], ["N", 0.3333, 0.6667, 0.4006], ["N", 0.3333, 0.1667, 0.4006], ["N", 0.5, 0.5, 0.4006], ["N", 0.6667, 0.8333, 0.4006], ["N", 0.5, 0.0, 0.4006], ["N", 0.6667, 0.3333, 0.4006], ["N", 0.8333, 0.6667, 0.4006], ["N", 0.8333, 0.1667, 0.4006], ["Ga", 0.0, 0.5, 0.3607], ["Ga", 0.1667, 0.8333, 0.3607], ["Ga", 0.0, 0.0, 0.3607], ["Ga", 0.1667, 0.3333, 0.3607], ["Ga", 0.3333, 0.6667, 0.3607], ["Ga", 0.3333, 0.1667, 0.3607], ["Ga", 0.5, 0.5, 0.3607], ["Ga", 0.6667, 0.8333, 0.3607], ["Ga", 0.5, 0.0, 0.3607], ["Ga", 0.6667, 0.3333, 0.3607], ["Ga", 0.8333, 0.6667, 0.3607], ["Ga", 0.8333, 0.1667, 0.3607], ["N", 0.1667, 0.6667, 0.3476], ["N", 0.3333, 1.0, 0.3476], ["N", 0.1667, 0.1667, 0.3476], ["N", 0.3333, 0.5, 0.3476], ["N", 0.5, 0.8333, 0.3476], ["N", 0.5, 0.3333, 0.3476], ["N", 0.6667, 0.6667, 0.3476], ["N", 0.8333, 1.0, 0.3476], ["N", 0.6667, 0.1667, 0.3476], ["N", 0.8333, 0.5, 0.3476], ["N", 0.0, 0.8333, 0.3476], ["N", 1.0, 0.3333, 0.3476], ["H", 0.3333, 1.0, 0.3268], ["H", 0.1667, 0.1667, 0.3268], ["H", 0.3333, 0.5, 0.3268], ["H", 0.5, 0.8333, 0.3268], ["H", 0.6667, 0.6667, 0.3268], ["H", 0.6667, 0.1667, 0.3268], ["H", 0.8333, 0.5, 0.3268], ["H", 0.0, 0.8333, 0.3268], ["H", 1.0, 0.3333, 0.3268], ["Ga", 0.0043, 0.5053, 0.9999], ["Ga", 0.1696, 0.8368, 0.9988], ["Ga", 0.002, 0.0049, 0.9985], ["Ga", 0.1628, 0.3373, 0.0], ["Ga", 0.3346, 0.6686, 0.0068], ["Ga", 0.3347, 0.1645, 0.0015], ["Ga", 0.4914, 0.4919, 0.9991], ["Ga", 0.663, 0.8217, 0.9987], ["Ga", 0.5049, 0.0042, 0.9974], ["Ga", 0.6708, 0.3417, 0.9992], ["Ga", 0.8341, 0.666, 1.0], ["Ga", 0.833, 0.1732, 0.0], ["N", 0.1692, 0.6717, 0.0138], ["N", 0.3367, 0.9974, 0.013], ["N", 0.1677, 0.1707, 0.0127], ["N", 0.3309, 0.5004, 0.0139], ["N", 0.5031, 0.8367, 0.0123], ["N", 0.4998, 0.3324, 0.0137], ["N", 0.6626, 0.6582, 0.0131], ["N", 0.8304, 0.9992, 0.0113], ["N", 0.666, 0.1709, 0.0128], ["N", 0.8385, 0.5032, 0.0133], ["N", 0.0021, 0.8373, 0.0122], ["N", 0.9989, 0.3368, 0.0138], ["Ga", 0.1651, 0.6674, 0.0537], ["Ga", 0.3342, 0.9992, 0.0526], ["Ga", 0.1666, 0.1668, 0.0526], ["Ga", 0.3333, 0.4982, 0.0537], ["Ga", 0.5027, 0.8365, 0.0531], ["Ga", 0.5006, 0.3334, 0.0529], ["Ga", 0.6661, 0.6651, 0.0526], ["Ga", 0.8333, 1.0, 0.0519], ["Ga", 0.6663, 0.1676, 0.0524], ["Ga", 0.8335, 0.5, 0.0528], ["Ga", 0.0003, 0.8341, 0.0522], ["Ga", 0.9996, 0.3337, 0.0531], ["N", 0.0, 0.5, 0.0661], ["N", 0.1667, 0.8333, 0.0661], ["N", 0.0, 0.0, 0.0661], ["N", 0.1667, 0.3333, 0.0661], ["N", 0.3333, 0.6667, 0.0661], ["N", 0.3333, 0.1667, 0.0661], ["N", 0.5, 0.5, 0.0661], ["N", 0.6667, 0.8333, 0.0661], ["N", 0.5, 0.0, 0.0661], ["N", 0.6667, 0.3333, 0.0661], ["N", 0.8333, 0.6667, 0.0661], ["N", 0.8333, 0.1667, 0.0661], ["Ga", 0.0, 0.5, 0.106], ["Ga", 0.1667, 0.8333, 0.106], ["Ga", 0.0, 0.0, 0.106], ["Ga", 0.1667, 0.3333, 0.106], ["Ga", 0.3333, 0.6667, 0.106], ["Ga", 0.3333, 0.1667, 0.106], ["Ga", 0.5, 0.5, 0.106], ["Ga", 0.6667, 0.8333, 0.106], ["Ga", 0.5, 0.0, 0.106], ["Ga", 0.6667, 0.3333, 0.106], ["Ga", 0.8333, 0.6667, 0.106], ["Ga", 0.8333, 0.1667, 0.106], ["N", 0.1667, 0.6667, 0.1191], ["N", 0.3333, 1.0, 0.1191], ["N", 0.1667, 0.1667, 0.1191], ["N", 0.3333, 0.5, 0.1191], ["N", 0.5, 0.8333, 0.1191], ["N", 0.5, 0.3333, 0.1191], ["N", 0.6667, 0.6667, 0.1191], ["N", 0.8333, 1.0, 0.1191], ["N", 0.6667, 0.1667, 0.1191], ["N", 0.8333, 0.5, 0.1191], ["N", 0.0, 0.8333, 0.1191], ["N", 1.0, 0.3333, 0.1191], ["Ga", 0.1667, 0.6667, 0.1591], ["Ga", 0.3333, 1.0, 0.1591], ["Ga", 0.1667, 0.1667, 0.1591], ["Ga", 0.3333, 0.5, 0.1591], ["Ga", 0.5, 0.8333, 0.1591], ["Ga", 0.5, 0.3333, 0.1591], ["Ga", 0.6667, 0.6667, 0.1591], ["Ga", 0.8333, 1.0, 0.1591], ["Ga", 0.6667, 0.1667, 0.1591], ["Ga", 0.8333, 0.5, 0.1591], ["Ga", 0.0, 0.8333, 0.1591], ["Ga", 1.0, 0.3333, 0.1591], ["N", 0.0, 0.5, 0.1721], ["N", 0.1667, 0.8333, 0.1721], ["N", 0.0, 0.0, 0.1721], ["N", 0.1667, 0.3333, 0.1721], ["N", 0.3333, 0.6667, 0.1721], ["N", 0.3333, 0.1667, 0.1721], ["N", 0.5, 0.5, 0.1721], ["N", 0.6667, 0.8333, 0.1721], ["N", 0.5, 0.0, 0.1721], ["N", 0.6667, 0.3333, 0.1721], ["N", 0.8333, 0.6667, 0.1721], ["N", 0.8333, 0.1667, 0.1721], ["Ga", 0.0, 0.5, 0.2121], ["Ga", 0.1667, 0.8333, 0.2121], ["Ga", 0.0, 0.0, 0.2121], ["Ga", 0.1667, 0.3333, 0.2121], ["Ga", 0.3333, 0.6667, 0.2121], ["Ga", 0.3333, 0.1667, 0.2121], ["Ga", 0.5, 0.5, 0.2121], ["Ga", 0.6667, 0.8333, 0.2121], ["Ga", 0.5, 0.0, 0.2121], ["Ga", 0.6667, 0.3333, 0.2121], ["Ga", 0.8333, 0.6667, 0.2121], ["Ga", 0.8333, 0.1667, 0.2121], ["N", 0.1667, 0.6667, 0.2251], ["N", 0.3333, 1.0, 0.2251], ["N", 0.1667, 0.1667, 0.2251], ["N", 0.3333, 0.5, 0.2251], ["N", 0.5, 0.8333, 0.2251], ["N", 0.5, 0.3333, 0.2251], ["N", 0.6667, 0.6667, 0.2251], ["N", 0.8333, 1.0, 0.2251], ["N", 0.6667, 0.1667, 0.2251], ["N", 0.8333, 0.5, 0.2251], ["N", 0.0, 0.8333, 0.2251], ["N", 1.0, 0.3333, 0.2251], ["H", 0.3333, 1.0, 0.246], ["H", 0.1667, 0.1667, 0.246], ["H", 0.3333, 0.5, 0.246], ["H", 0.5, 0.8333, 0.246], ["H", 0.6667, 0.6667, 0.246], ["H", 0.6667, 0.1667, 0.246], ["H", 0.8333, 0.5, 0.246], ["H", 0.0, 0.8333, 0.246], ["H", 1.0, 0.3333, 0.246], ["O", 0.6876, 0.9821, 0.8933], ["In", 0.4004, 0.8382, 0.7499], ["Pr", 0.2758, 0.1029, 0.7609], ["O", 0.0144, 0.0088, 0.612], ["O", 0.7578, 0.9921, 0.7914], ["O", 0.9878, 0.8681, 0.7527], ["O", 0.8658, 0.0082, 0.7118], ["O", 0.3693, 0.3508, 0.664], ["O", 0.8348, 0.6637, 0.9627], ["O", 0.2623, 0.8879, 0.7699], ["O", 0.8026, 0.2721, 0.7018], ["Pr", 0.2781, 0.8055, 0.8181], ["O", 0.3338, 0.6791, 0.913], ["Pr", 0.2699, 0.3455, 0.8132], ["O", 0.0222, 0.1828, 0.6597], ["O", 0.1693, 0.0955, 0.8919], ["O", 0.4289, 0.7733, 0.7867], ["O", 0.0242, 0.2738, 0.7414], ["O", 0.1112, 0.1028, 0.7916], ["Pr", 0.6321, 0.568, 0.9366], ["In", 0.989, 0.8164, 0.6292], ["O", 0.9501, 0.7722, 0.8612], ["O", 0.0134, 0.0169, 0.9604], ["O", 0.3302, 0.1931, 0.6115], ["In", 0.548, 0.9983, 0.8695], ["Pr", 0.8029, 0.4827, 0.6947], ["O", 0.1549, 0.8155, 0.609], ["Pr", 0.7705, 0.8392, 0.8756], ["O", 0.4507, 0.5661, 0.8222], ["Pr", 0.6532, 0.5412, 0.8387], ["O", 0.3294, 0.1384, 0.9644], ["O", 0.0436, 0.5272, 0.9634], ["O", 0.4848, 0.3096, 0.9161], ["Pr", 0.463, 0.1091, 0.7027], ["O", 0.5079, 0.6619, 0.6637], ["O", 0.6887, 0.8439, 0.6108], ["In", 0.6624, 0.6735, 0.6345], ["Pr", 0.3552, 0.5986, 0.8733], ["O", 0.2133, 0.96, 0.8358], ["O", 0.6595, 0.3116, 0.611], ["O", 0.2421, 0.0663, 0.7143], ["O", 0.8221, 0.465, 0.851], ["O", 0.224, 0.6354, 0.74], ["O", 0.0386, 0.6709, 0.8028], ["In", 0.1979, 0.6507, 0.6967], ["O", 0.0001, 0.2007, 0.9138], ["O", 0.9247, 0.0476, 0.8472], ["O", 0.6851, 0.486, 0.7951], ["O", 0.4791, 0.1406, 0.6563], ["Pr", 0.0257, 0.6765, 0.7558], ["O", 0.668, 0.3678, 0.9622], ["In", 0.5142, 0.341, 0.6336], ["O", 0.4625, 0.2989, 0.8286], ["Pr", 0.7591, 0.9866, 0.9385], ["Pr", 0.2259, 0.2278, 0.9385], ["O", 0.4848, 0.9744, 0.6095], ["O", 0.149, 0.6238, 0.8509], ["O", 0.7399, 0.6582, 0.71], ["Pr", 0.7557, 0.2434, 0.7498], ["O", 0.0407, 0.3271, 0.8278], ["O", 0.0794, 0.7652, 0.9086], ["In", 0.9677, 0.232, 0.6977], ["Pr", 0.9694, 0.8616, 0.7016], ["In", 0.5809, 0.786, 0.8112], ["O", 0.387, 0.0187, 0.8841], ["Pr", 0.9931, 0.8844, 0.8171], ["O", 0.4748, 0.8156, 0.8461], ["O", 0.8348, 0.1904, 0.9627], ["O", 0.0247, 0.4896, 0.9076], ["O", 0.8148, 0.4713, 0.7431], ["O", 0.8442, 0.8408, 0.6572], ["O", 0.5618, 0.3508, 0.7111], ["O", 0.6642, 0.5055, 0.6582], ["O", 0.0247, 0.6761, 0.7049], ["O", 0.6845, 0.0191, 0.6601], ["In", 0.5165, 0.1855, 0.9453], ["O", 0.6411, 0.1295, 0.8351], ["In", 0.5284, 0.5115, 0.6904], ["Pr", 0.278, 0.4915, 0.6453], ["O", 0.58, 0.6062, 0.8814], ["In", 0.6171, 0.2732, 0.8074], ["In", 0.8363, 0.1479, 0.822], ["O", 0.5324, 0.018, 0.9596], ["In", 0.9794, 0.5953, 0.8788], ["O", 0.8243, 0.308, 0.7961], ["In", 0.8472, 0.0179, 0.6356], ["In", 0.0588, 0.2002, 0.8746], ["Pr", 0.6201, 0.8637, 0.6952], ["In", 0.993, 0.8335, 0.9425], ["O", 0.5319, 0.2163, 0.7662], ["O", 0.4573, 0.5749, 0.7244], ["O", 0.8336, 0.8259, 0.9177], ["Pr", 0.3978, 0.2312, 0.8742], ["O", 0.8214, 0.6584, 0.6099], ["Pr", 0.3208, 0.8753, 0.6441], ["O", 0.5773, 0.0004, 0.7317], ["O", 0.3329, 0.357, 0.7643], ["O", 0.1654, 0.4376, 0.6946], ["Pr", 0.9286, 0.0431, 0.7595], ["In", 0.1609, 0.9129, 0.8778], ["In", 0.974, 0.4777, 0.8231], ["O", 0.8284, 0.1659, 0.6107], ["O", 0.2631, 0.3488, 0.8641], ["In", 0.2455, 0.445, 0.7363], ["O", 0.1476, 0.3423, 0.9631], ["O", 0.2034, 0.642, 0.6543], ["Pr", 0.5928, 0.4763, 0.7528], ["O", 0.1627, 0.8238, 0.9612], ["O", 0.2043, 0.494, 0.5996], ["O", 0.3838, 0.8527, 0.693], ["O", 0.6442, 0.7853, 0.9622], ["O", 0.1319, 0.9048, 0.6618], ["In", 0.1768, 0.6773, 0.9343], ["Pr", 0.1968, 0.1323, 0.651], ["In", 0.6457, 0.1372, 0.6314], ["O", 0.4456, 0.4583, 0.963], ["O", 0.4924, 0.5056, 0.6111], ["O", 0.7489, 0.7724, 0.8255], ["In", 0.9876, 0.3501, 0.9396]]}, "definitions": "The barrier for holes is the channel's valence edge less the insulator's, and that for electrons is the insulator's conduction edge less the channel's. By our own rule, the glass's valence edge passes over one filled level for every 20 anions, which in oxides usually puts it 0.2 to 0.7 eV under the highest, and with nitrogen can put it further. Its conduction edge passes over up to as many empty levels that are spread over fewer than ten atoms.", "run_times": ["r²SCAN and HSE06 on the channel's crystal in our DFT code (4 atoms): 11 s on 16 vCPUs (Intel Xeon).", "melt, quench and vibrations of the glass with PET-MAD, 6 runs (105 atoms): 906 to 2,257 s each on 4 vCPUs (AMD EPYC, Intel Xeon).", "r²SCAN relaxation of the glass in our DFT code, 6 runs (105 atoms): 140 to 1,167 s each on 16 vCPUs (AMD EPYC, Intel Xeon).", "levels of the glass in our DFT code, once with HSE06 and twice with dielectric-dependent PBE0, 6 runs (105 atoms): 323 to 586 s each on 16 vCPUs (AMD EPYC, Intel Xeon).", "melt and quench of the insulator on the channel with PET-MAD, 10 runs (287 atoms): 722 to 1,549 s each on 16 vCPUs (AMD EPYC, Intel Xeon).", "r²SCAN relaxation of the stack in our DFT code, 10 runs (377 atoms): 422 to 838 s each on 16 vCPUs (AMD EPYC, Intel Xeon)."]}